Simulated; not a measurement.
{"formula": "Ni9Cu2Zn", "space_group": "P4/mmm", "property": "electric field gradients and quadrupole couplings", "method": {"name": "r²SCAN", "program": "our DFT code", "known_error": "In our tests on 74 crystals, none a known magnet or with a U, 83 quadrupole couplings lay typically 10% from the measured ones, but small ones can be far off, and in four salts with nearly degenerate d orbitals Fe's Mössbauer splittings were mostly 1.6 to 3 times too large."}, "notes": ["The gradients are for atoms at rest. Vzz is the tensor's principal value of largest size. A coupling is the size of eQVzz/h, for the isotope's tabulated quadrupole moment Q (Stone, IAEA, INDC(NDS)-0833, 2021). A site's number counts its element's sites in the structure's order.", "The gradient at Ni1, Ni2, Ni3 and Ni4 is less sure than the known error says. In our repeats of gradients over 0.3 × 10²¹ V/m² that passed our other checks, our DFT code's and VASP's sizes differed by over a quarter at 17 of 48 sites of Ni and 12 of 44 of Ir, against 4% of all others.", "The gradients are those of the magnetic state, whose order, uneven filling of the orbitals or slight distortion can give a site a gradient or an asymmetry that the structure's symmetry forbids. Where it makes a site's atoms differ, the largest is given. An NQR line leaves out the hyperfine field of that order, which would split it.", "The remaining notes are on the crystal's structure and ground state.", "r²SCAN can give a metal moments that are too large, or that the real one lacks, and can choose the wrong order."], "caution": "Some of these results are doubtful; see the notes after them.", "structure": {"cell": {"a": 3.508, "c": 10.52}, "sites": [["Ni", "1a", 0, 0, 0], ["Ni", "2e", 0, 0.5, 0.5], ["Ni", "2g", 0, 0, 0.3343], ["Ni", "4i", 0, 0.5, 0.1691], ["Cu", "2h", 0.5, 0.5, 0.3345], ["Zn", "1c", 0.5, 0.5, 0]], "relaxed_in": "r²SCAN", "starting_structure": "a calculated one from the Alexandria database"}, "values": {"sites": {"Ni1": {"Vzz_1e21_V_per_m2": 0.18, "asymmetry": 0.0, "isotope": "61Ni", "quadrupole_coupling_size_MHz": 0.718, "highest_NQR_line_MHz": 0.359}, "Ni2": {"Vzz_1e21_V_per_m2": 1.55, "asymmetry": 0.07, "isotope": "61Ni", "quadrupole_coupling_size_MHz": 6.08, "highest_NQR_line_MHz": 3.04}, "Ni3": {"Vzz_1e21_V_per_m2": 1.35, "asymmetry": 0.0, "isotope": "61Ni", "quadrupole_coupling_size_MHz": 5.28, "highest_NQR_line_MHz": 2.64}, "Ni4": {"Vzz_1e21_V_per_m2": 0.75, "asymmetry": 0.3, "isotope": "61Ni", "quadrupole_coupling_size_MHz": 2.93, "highest_NQR_line_MHz": 1.49}, "Cu": {"Vzz_1e21_V_per_m2": -0.1, "asymmetry": 0.0, "Vzz_axis": "along c", "isotope": "63Cu", "quadrupole_coupling_size_MHz": 0.532, "highest_NQR_line_MHz": 0.266}, "Zn": {"Vzz_1e21_V_per_m2": -0.12, "asymmetry": 0.0, "isotope": "67Zn", "quadrupole_coupling_size_MHz": 0.343, "highest_NQR_line_MHz": 0.103}}}, "ground_state": {"method": "r²SCAN", "program": "our DFT code", "energy_above_hull_meV_per_atom": 44, "magnetic_order": "ferromagnetic"}, "notes_on_the_results": {"notes": ["At Cu, a coarser mesh of k-points changes the gradient by 20%.", "By Löwdin's projections, Cu's d orbitals hold 9.73 electrons, and dxy + dx²−y² − (dxz + dyz)/2 − dz² is 0.00, with z along the axis of Vzz. These counts move charge from anions to cations, so they compare only between sites with like neighbours, and to about 0.03 electron. A positive imbalance makes Vzz more positive, but uneven p orbitals, which aren't counted, often outweigh it.", "At Ni1, Ni2, Ni3, Ni4 and Zn, a coarser mesh of k-points may change the gradient by up to a quarter, or by 0.04 × 10²¹ V/m² where it is small."]}, "run_times": {"this_property": ["Our DFT code, r²SCAN single point with electric field gradients, 2 runs (12 atoms, spin-polarised): 20 s (726 k-points) and 32 s (1,352 k-points) on 16 vCPUs (AMD EPYC).", "Our DFT code, r²SCAN single point (12 atoms, 726 k-points, spin-polarised): 73 s on 16 vCPUs (Intel Xeon).", "Together these used 33 vCPU-minutes."]}}